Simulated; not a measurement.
{"formula": "Ba3Bi2O6", "space_group": "I4/mmm", "property": "refractive index and optical absorption", "method": {"name": "r²SCAN with spin–orbit coupling, by independent particles, with the shift that would give HSE06's gap without the coupling, and without excitons, local fields or phonons", "program": "dft", "known_error": "In our tests it missed 15 measured gaps of compounds of Tl, Pb or Bi by 0.4 eV on average, mostly too low, and eight refractive indices were 4% too high."}, "notes": ["Each transition is smeared by 0.1 eV, which limits how well an onset is placed.", "The onsets share the error of HSE06's gap. In our tests on 150 semiconductors to which it gave 1 to 4 eV, HSE06 missed the measured gap by 0.3 eV on average, and was up to about 1 eV too narrow in ionic ones."], "caution": "Some of these results are doubtful; see the notes after them.", "structure": {"cell": {"a": 4.569, "c": 20.377}, "sites": [["Ba", "2a", 0, 0, 0], ["Ba", "4e", 0, 0, 0.1808], ["Bi", "4e", 0, 0, 0.4067], ["O", "4e", 0, 0, 0.3041], ["O", "8g", 0, 0.5, 0.0927]], "relaxed_in": "r²SCAN", "starting_structure": "a calculated one, made by putting other elements into a structure from the Materials Project or the Crystallography Open Database and relaxing it with the learned potential PET-OMat"}, "values": {"refractive_index_at_long_wavelengths": 2.45, "electronic_permittivity": 6.0, "refractive_index_at_589_nm": 2.59, "refractive_index_at_589_nm_by_polarisation": {"across c": 2.68, "along c": 2.38}, "birefringence_at_long_wavelengths": 0.273, "birefringence_at_589_nm": 0.296, "abbe_number": null, "onset_of_direct_absorption_at_1_per_μm_eV": 1.33, "onset_above_band_gap_eV": 0.29, "onset_of_direct_absorption_at_10_per_μm_eV": 2.58, "direct_absorption_at_589_nm_per_μm": 4.7, "efficiency_of_an_ideal_solar_cell_0.5_μm_thick_by_direct_absorption_percent": 23.8}, "ground_state": {"method": "r²SCAN", "program": "dft", "energy_above_hull_meV_per_atom": 42, "magnetic_order": "none"}, "notes_on_the_results": {"notes": ["Every transition is moved up by 0.39 eV, which without the coupling would make the least direct gap 1.67 eV, as in HSE06. The coupling narrows r²SCAN's least direct gap by 0.34 eV, to 0.94 eV, which the shift makes 1.33 eV. It narrows r²SCAN's band gap by 0.06 eV, and the same change turns the 1.09 eV in HSE06 into 1.04 eV.", "The polarisations' onsets lie close together: their spread, from where one reaches 1 per μm to where all do, is 0.07 eV.", "Up to 8 eV, the mean ε₂, smoothed, has peaks of 1.8 at 1.4 eV, 3.6 at 2.8 eV, 4.8 at 3.9 eV and 4.7 at 6.4 eV.", "Light of 589 nm lies above the direct gap, so the index there is the real part of a complex one, which we haven't tested and which can change fast with the wavelength. The mean index rises by 0.3039 from 656 to 486 nm, for an Abbe number of 5.2, which doesn't count, since the crystal absorbs at or near those wavelengths.", "Sunlight (AM1.5G) offers 46.3 mA/cm² above the band gap of 1.04 eV, of which a film 500 nm thick on a mirror, with no reflection at its front, absorbs 35.0 by direct transitions. With only the radiative loss of a perfect absorber with that gap, a film's efficiency would be 23.8%.", "Without the coupling, by the same functional and shift, absorption would reach 1 per μm at 1.67 eV, which is 0.58 eV above its band gap of 1.09 eV; at 589 nm the absorption would be 4.3 per μm and the index 2.53; a film's efficiency would be 16.3%.", "The remaining notes are on the crystal's structure and ground state.", "The crystal lies 42 meV per atom above another structure of this formula, one built by analogy with a form of Ba₃Sb₂O₆, in space group P-1.", "At its size, the gap in r²SCAN is typically 20 to 40% too narrow, by our tests, and can be under half the real one."]}, "run_times": {"this_property": ["r²SCAN single point (11 atoms, 75 k-points): 7 s on 4 vCPUs (AMD EPYC).", "HSE06 single point with band energies (11 atoms, 72 k-points, bands at 2 k-points): 23 s on 16 vCPUs (AMD EPYC).", "r²SCAN+SOC single point with band energies (11 atoms, 72 k-points, with a search for the band edges over many further k-points): 10 s on 16 vCPUs (AMD EPYC).", "r²SCAN+SOC single point with independent-particle optics (11 atoms, 147 k-points, 9,408-point k-mesh for the optics, 114 empty bands): 21 min on 32 vCPUs (AMD EPYC).", "r²SCAN single point with independent-particle optics (11 atoms, 147 k-points, 9,408-point k-mesh for the optics, 57 empty bands): 2.2 min on 16 vCPUs (Intel Xeon).", "r²SCAN single point with independent-particle optics (11 atoms, 144 k-points, 57 empty bands): 2.6 min on 4 vCPUs (AMD EPYC).", "Together these used 12 vCPU-hours."]}}